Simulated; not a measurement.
{"formula": "KScS2", "space_group": "R-3m", "property": "effective masses", "method": {"name": "r²SCAN without spin–orbit coupling or phonons, as the bare bands' conductivity masses, averaged over each edge's carriers at 300 K", "program": "The DFT code and BoltzTraP2 26.3.1", "known_error": "In our tests against HSE06 with spin–orbit coupling, r²SCAN's mean masses were 8% off for the electrons of 12 semiconductors and 13% off for the holes of nine, which were mostly too light."}, "notes": ["A carrier's mass is the harmonic mean over directions.", "The distance to the next band is the least at one k-point, among the states within 0.1 eV of the edge.", "Coordinates of k are in the reciprocal axes of the conventional cell.", "The remaining notes are on the crystal's structure and ground state.", "The gap in r²SCAN is typically 20 to 30% too narrow, by our tests."], "structure": {"cell": {"a": 3.827, "c": 21.758}, "sites": [["K", "3a", 0, 0, 0], ["Sc", "3b", 0, 0, 0.5], ["S", "6c", 0, 0, 0.231]], "relaxed_in": "r²SCAN", "starting_structure": "a measured one from the Crystallography Open Database"}, "values": {"electron_mass_mₑ": 0.76, "electron_masses_by_direction_mₑ": {"in the ab plane": 0.66, "along c": 1.1}, "electron_density_of_states_mass_mₑ": 2.0, "effective_density_of_conduction_states_at_300_K_per_cm3": 6.9e+19, "conduction_bottom_at": "zone-boundary point k = (0, 0.5, 1)", "distance_to_the_next_conduction_band_eV": 1.51, "hole_mass_mₑ": 0.74, "hole_masses_by_direction_mₑ": {"in the ab plane": 0.52, "along c": 4.7}, "hole_density_of_states_mass_mₑ": 1.6, "effective_density_of_valence_states_at_300_K_per_cm3": 5.1e+19, "valence_top_at": "Γ", "distance_to_the_next_valence_band_eV": 0.0}, "ground_state": {"method": "r²SCAN", "program": "dft", "energy_above_hull_meV_per_atom": 0, "magnetic_order": "none"}, "notes_on_the_results": {"notes": ["Two bands meet at the valence top."]}, "run_times": {"this_property": ["r²SCAN single point with band energies, 6 runs (4 atoms, 108 k-points): from 5 s (bands at 66 k-points) to 11 s (bands at 320 k-points) on 4 vCPUs (AMD EPYC), summing to 49 s.", "BoltzTraP2, band interpolation and Boltzmann transport (4 atoms, 4 bands, 761 irreducible k-points): 54 s on 4 vCPUs (AMD EPYC).", "Together these used 6.9 vCPU-minutes."]}}